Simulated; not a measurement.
{"formula": "Ba2Pt6AsP", "space_group": "R-3m", "property": "orbital make-up of the electronic states", "method": {"name": "r²SCAN, with Löwdin's projections of the states", "program": "our DFT code", "known_error": "In our tests on 61 crystals, our DFT code and VASP agreed within 0.05 eV on a centre and 1 point on a share nine times in ten, but another choice of orbitals often changes a share by 10 to 60% of itself, and typically moves a centre by 0.1 eV, or by 0.3 for an early metal's d and 0.7 for a metal's p."}, "notes": ["Our DFT code projects the states on free atoms' orbitals, made orthogonal by Löwdin's method, and our own script averages over energy, so counts and shares are approximate.", "A shell's centre is the mean energy of the middle 80% of its filled states, over all its element's atoms, and its marks are the means around their 10% and 90% points. Its count includes its share of the bonds, so a formally empty shell has one too.", "Energies are from the Fermi level, and states are counted down to −12 eV, or −17 for Ba 5p, As 4s, As 4p and P 3p. A shell may have gaps between its marks, so its centre is a mean and needn't be a level. Weight in a distant band can pull a mark far out, and the centre too.", "Densities of states are of both spins, and are converged to about 5%, except beside narrow peaks and in dips. Those at the Fermi level are averaged over about 0.1 eV, so beside a steep edge they take in its tail.", "The rest of the states lies in shells that aren't named, such as most elements' outer s, or in no orbital, as between the atoms. Most metals' empty p shells aren't projected on, so their neighbours' counts and shares take in part of that weight.", "The empty d shell of Ba is projected on for the shares, and not for the counts.", "The d shell of Ba is wide enough to take in part of the neighbours' states, so its weight at the Fermi level can be too high.", "These states are calculated without spin–orbit coupling, which would split Ba 5p and Pt 5d."], "values": {"filled_shells": {"Ba 5p": {"electrons_per_atom": 6.0, "centre_eV": -13.5, "lower_mark_eV": -13.9, "upper_mark_eV": -12.7}, "Pt 5d": {"electrons_per_atom": 9.1, "centre_eV": -3.3, "lower_mark_eV": -5.5, "upper_mark_eV": -1.5}, "As 4s": {"electrons_per_atom": 1.6, "centre_eV": -12.63, "lower_mark_eV": -13.8, "upper_mark_eV": -7.8}, "As 4p": {"electrons_per_atom": 3.7, "centre_eV": -4.85, "lower_mark_eV": -7.8, "upper_mark_eV": -1.2}, "P 3p": {"electrons_per_atom": 3.7, "centre_eV": -5.6, "lower_mark_eV": -8.0, "upper_mark_eV": -1.4}}, "states_at_the_fermi_level_per_eV_per_atom": 0.43, "mean_states_per_eV_per_atom_in_ranges_from_the_fermi_level": {"−1.5 to 0 eV": 0.41, "−0.3 to 0 eV": 0.49, "0 to 0.3 eV": 0.36, "0 to 1.5 eV": 0.39}, "shares_at_the_fermi_level_percent": {"Pt 5d": 51, "As 4p": 12, "Ba 5d": 12, "P 3p": 4, "As 4s": 1, "the rest": 20}, "states_at_the_fermi_level_per_eV_per_atom_of_its_element": {"Ba 5d": 0.26, "Pt 5d": 0.37, "As 4s": 0.059, "As 4p": 0.51, "P 3p": 0.17}}, "structure": {"cell": {"a": 6.566, "c": 16.841}, "sites": [["Ba", "6c", 0, 0, 0.2891], ["Pt", "18h", 0.1409, 0.8591, 0.1151], ["As", "3a", 0, 0, 0], ["P", "3b", 0, 0, 0.5]], "relaxed_in": "r²SCAN", "starting_structure": "a calculated one from the Alexandria database"}, "ground_state": {"method": "r²SCAN", "program": "our DFT code", "energy_above_hull_meV_per_atom": 53, "magnetic_order": "none"}, "notes_on_the_results": {"notes": ["Within 1.5 eV of the Fermi level the density of states, per eV and atom and averaged over about 0.1 eV, is highest (0.82) at the lower end of that range. Within 1.5 eV of the Fermi level it is lowest (0.18) at −0.95 eV."]}, "run_times": {"this_property": ["Our DFT code, r²SCAN single point with density of states, 2 runs (10 atoms, 7×7×7 k-mesh, 12×12×12 k-mesh for the density of states): 19 to 26 s each on 16 vCPUs (AMD EPYC).", "Of these, the runs added for the analysis of the shells (methods run: r²SCAN) used 6.9 vCPU-minutes.", "Of these, the runs added for the analysis of the Fermi level (methods run: r²SCAN) used 5.1 vCPU-minutes.", "A calculation may also rest on runs that weren't added for it."]}}